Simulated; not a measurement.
{"formula": "Cu2ZnGeS4", "space_group": "I-42m", "property": "point defect", "of": {"defect": "Cu vacancy"}, "method": {"name": "r²SCAN supercell at one k-point, searched from several starting structures in PBEsol, corrected for its size, and set against HSE06's band edges", "program": "VASP 6.6.1, with our DFT code for the band edges and the permittivity, and pydefect 0.10.1 for the correction", "known_error": "This sort of defect wasn't checked systematically, but donors' levels deeper than 0.1 eV were 0.4 eV from measured ones on average, and anion vacancies' 0.6 eV; formation energies were 0.5 eV off for Schottky and Frenkel pairs, nearly all in halides, and a like calculation of neutral oxygen vacancies was 0.8 eV off."}, "notes": ["Charges from +1 to −1 were calculated, in a supercell of 48 atoms whose images lie 9.9 Å apart. There, at one mean-value k-point, away from Γ, VASP relaxed six defect structures with PBEsol, and then, with r²SCAN, the best at each charge that the defect held. A relaxation stops, often at its first step in the second functional, once it is predicted to gain under 4 meV more in the first or 8 meV in the second, and that gain is counted. One that runs out of steps may have up to 50 meV left. The size correction (after Kumagai and Oba) uses a static permittivity of 10.0 to 10.7 by axis.", "The remaining notes are on the crystal's structure and ground state.", "r²SCAN puts Cu's and Ag's filled d levels too high, so such a compound's gap is typically 0.6 to 1.1 eV too narrow, and can close."], "caution": "Some of these results are doubtful; see the notes after them.", "structure": {"cell": {"a": 5.28, "c": 10.626}, "sites": [["Cu", "4d", 0, 0.5, 0.25], ["Zn", "2a", 0, 0, 0], ["Ge", "2b", 0, 0, 0.5], ["S", "8i", 0.2422, 0.2422, 0.373]], "relaxed_in": "r²SCAN", "starting_structure": "a calculated one from the Materials Project"}, "values": {"host_band_gap_eV": 1.64, "stable_charges": [0, -1], "transition_levels": [{"charges": "0/-1", "above_valence_band_eV": 0.09, "below_conduction_band_eV": 1.55, "kind": "shallow acceptor"}], "formation_energy_with_fermi_level_at_valence_band_top_eV": {"0": 0.89, "-1": 0.97}, "formation_energy_with_fermi_level_in_mid_gap_eV": 0.15, "growth_for_these_energies": {"favours_the_defect": "most", "chemical_potentials_from_elements_at_0_K_eV": {"Cu": -0.39}, "in_equilibrium_with": ["solid GeS₂ from the Materials Project", "solid ZnS from the Materials Project", "solid Cu₅Ge₂S₇ (structure by analogy)"]}, "opposite_growth": {"chemical_potentials_from_elements_at_0_K_eV": {"Cu": -0.28}, "in_equilibrium_with": ["elemental Ge", "solid ZnS from the Materials Project", "solid Cu₅Ge₂S₇ (structure by analogy)"], "adds_to_formation_energy_eV": 0.11}}, "ground_state": {"method": "r²SCAN", "program": "our DFT code", "energy_above_hull_meV_per_atom": 0, "magnetic_order": "none"}, "notes_on_the_results": {"notes": ["Aligned by the mean electrostatic potential, HSE06's valence-band top lies 0.67 eV below r²SCAN's, and its conduction-band bottom 0.16 eV above r²SCAN's, whose gap is 0.80 eV with the supercell's settings. Unless it is said below, a deep level stays put while those edges move, so its depth changes by that edge's shift.", "The level (0/−1) is shallow: no deeper state of its hole was found by a search that began in PBEsol, and a hydrogen-like model with a calculated band mass of 0.7 free-electron masses binds it by roughly 0.087 eV.", "At a charge of −1, its 4 nearest S (at first 2.28 Å away) move about 0.1 Å inwards.", "With the Fermi level less than 0.67 eV below the conduction-band bottom its energy is below zero, so it would form until it had pushed the Fermi level back.", "Another form of this crystal is 5 meV per atom lower, so this one may be unstable to a distortion that this supercell can't hold."]}, "run_times": {"this_property": ["Our DFT code, r²SCAN single point (8 atoms, 75 k-points): 4 s on 4 vCPUs (AMD EPYC).", "Our DFT code, HSE06 single point with band energies (8 atoms, 5×5×5 k-mesh, bands at 1 k-point): 28 s on 16 vCPUs (AMD EPYC).", "Our DFT code, r²SCAN single point with band energies (8 atoms, 147 k-points, bands at 4 k-points): 6 s on 4 vCPUs (AMD EPYC).", "Our DFT code, r²SCAN DFPT Γ-point phonons, permittivity and Born charges with their ground state (8 atoms, 245 k-points, 2,400-point non-uniform k-mesh for the field's response in a reduced basis): 9.8 min on 16 vCPUs (AMD EPYC).", "pydefect, finite-size charge corrections, 5 runs: 2 to 3 s each on 4 vCPUs (AMD EPYC), summing to 12 s.", "Its runs, timed or not, include those on the perfect crystal, and any on an element, but not those behind its hull of competing phases."]}}